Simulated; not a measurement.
{"series": "surface segregation, as the dopant changes (crystal: Ge; face: (001)-2×1; cover: H; in a cell of four dimers)", "what_changes": "the dopant", "about": "These values are gathered from the members' own records, and the series may have further members that aren't given here. A pair of members is compared in the methods that have both. The methods disagree on it if two put it in opposite orders, each by more than any stated margin, and it's otherwise too close to tell if one is within that margin. Signs are counted likewise. A percentage is null where the mean size is within the margin. Agreement between methods doesn't show that they're right.", "quantities": [{"quantity": "the segregation energy from a deep layer to the lowest site in the outermost layer of the atoms that it replaces, with any cover left in place, in eV", "methods_and_checks": ["Plane-wave PAW DFT on slabs in the DFT code, with no zero-point terms. The structures were relaxed with r²SCAN+rVV10, and any other method is a single point on those. This sort of step missed our check against measurements. Against 6 measured segregation enthalpies on Si(001) and Ge(001), r²SCAN+rVV10 was off by 0.29 eV on average (53% of their mean size), and too low in 4. On the same structures the error was 0.30 eV (53%) in HSE06-D3(BJ), 0.26 eV (47%) in rev-vdW-DF2, 0.28 eV (51%) in RPBE. Of 9 differences over 0.3 eV between those cases, r²SCAN+rVV10 had the right sign in 8, and was off by 0.39 eV (72%) on average. The references are all one laboratory's, from growth that may not have reached equilibrium, and no compound was checked. RPBE has no dispersion term, so can put a state that dispersion binds, as it does a large adsorbed molecule, far too high. The methods' agreement is therefore also counted without it. "], "members": [{"member": "Al", "r²SCAN+rVV10": 0.08, "HSE06-D3(BJ)": 0.09, "rev-vdW-DF2": 0.03, "RPBE": 0.03}, {"member": "As", "r²SCAN+rVV10": 0.07, "HSE06-D3(BJ)": 0.09, "rev-vdW-DF2": 0.06, "RPBE": 0.08}, {"member": "B", "r²SCAN+rVV10": -0.14, "HSE06-D3(BJ)": -0.16, "rev-vdW-DF2": -0.17, "RPBE": -0.23}, {"member": "Bi", "note": "Its own record lists a doubt.", "r²SCAN+rVV10": -0.33, "HSE06-D3(BJ)": -0.36, "rev-vdW-DF2": -0.16, "RPBE": -0.19}, {"member": "C", "r²SCAN+rVV10": -1.28, "HSE06-D3(BJ)": -1.38, "rev-vdW-DF2": -1.2, "RPBE": -1.28}, {"member": "Ga", "r²SCAN+rVV10": 0.23, "HSE06-D3(BJ)": 0.22, "rev-vdW-DF2": 0.17, "RPBE": 0.13}, {"member": "In", "r²SCAN+rVV10": -0.09, "HSE06-D3(BJ)": -0.08, "rev-vdW-DF2": -0.15, "RPBE": -0.21}, {"member": "N", "note": "Its own record lists a doubt. On a finer k-mesh, r²SCAN+rVV10 gives -1.36 eV.", "r²SCAN+rVV10": -1.48, "HSE06-D3(BJ)": -1.59, "rev-vdW-DF2": -1.39, "RPBE": -1.43}, {"member": "P", "r²SCAN+rVV10": -0.21, "HSE06-D3(BJ)": -0.22, "rev-vdW-DF2": -0.21, "RPBE": -0.21}, {"member": "Pb", "r²SCAN+rVV10": -0.04, "HSE06-D3(BJ)": 0.02, "rev-vdW-DF2": -0.07, "RPBE": -0.08}, {"member": "S", "note": "Its own record lists a doubt.", "r²SCAN+rVV10": -1.12, "HSE06-D3(BJ)": -1.38, "rev-vdW-DF2": -0.94, "RPBE": -1.0}, {"member": "Sb", "r²SCAN+rVV10": 0.11, "HSE06-D3(BJ)": 0.16, "rev-vdW-DF2": 0.09, "RPBE": 0.11}, {"member": "Se", "note": "Its own record lists a doubt.", "r²SCAN+rVV10": -0.93, "HSE06-D3(BJ)": -1.12, "rev-vdW-DF2": -0.77, "RPBE": -0.8}, {"member": "Si", "r²SCAN+rVV10": -0.13, "HSE06-D3(BJ)": -0.12, "rev-vdW-DF2": -0.13, "RPBE": -0.13}, {"member": "Sn", "r²SCAN+rVV10": -0.07, "HSE06-D3(BJ)": -0.04, "rev-vdW-DF2": -0.09, "RPBE": -0.1}, {"member": "Te", "note": "Other bonds changed too, so its value isn't this step's."}], "agreement": {"margin": 0.03, "all methods but RPBE": {"on_each_member's_sign": {"agree": 13, "disagree": 0, "too_close_to_tell": 2}, "on_each_pair's_order": {"agree": 92, "disagree": 1, "too_close_to_tell": 12}}, "all methods": {"on_each_member's_sign": {"agree": 13, "disagree": 0, "too_close_to_tell": 2}, "on_each_pair's_order": {"agree": 88, "disagree": 3, "too_close_to_tell": 14}}, "HSE06-D3(BJ) against r²SCAN+rVV10": {"on_each_member's_sign": {"agree": 14, "disagree": 0, "too_close_to_tell": 1}, "on_each_pair's_order": {"agree": 99, "disagree": 0, "too_close_to_tell": 6}, "mean_difference": -0.036, "mean_absolute_difference_as_percent_of_the_mean_size": 14.6, "mean_absolute_difference_in_changes_between_members_as_percent_of_their_mean_size": 16.1}, "rev-vdW-DF2 against r²SCAN+rVV10": {"on_each_member's_sign": {"agree": 14, "disagree": 0, "too_close_to_tell": 1}, "on_each_pair's_order": {"agree": 93, "disagree": 1, "too_close_to_tell": 11}, "mean_difference": 0.0267, "mean_absolute_difference_as_percent_of_the_mean_size": 15.2, "mean_absolute_difference_in_changes_between_members_as_percent_of_their_mean_size": 15.8}, "RPBE against r²SCAN+rVV10": {"on_each_member's_sign": {"agree": 14, "disagree": 0, "too_close_to_tell": 1}, "on_each_pair's_order": {"agree": 90, "disagree": 2, "too_close_to_tell": 13}, "mean_difference": 0.00133, "mean_absolute_difference_as_percent_of_the_mean_size": 13.9, "mean_absolute_difference_in_changes_between_members_as_percent_of_their_mean_size": 15.4}}}, {"quantity": "the segregation energy from a deep layer to the lowest site in the second outermost layer of the atoms that it replaces, with any cover left in place, in eV", "methods_and_checks": ["Plane-wave PAW DFT on slabs in the DFT code, with no zero-point terms. The structures were relaxed with r²SCAN+rVV10, and any other method is a single point on those. This sort of step missed our check against measurements. Against 6 measured segregation enthalpies on Si(001) and Ge(001), r²SCAN+rVV10 was off by 0.29 eV on average (53% of their mean size), and too low in 4. On the same structures the error was 0.30 eV (53%) in HSE06-D3(BJ), 0.26 eV (47%) in rev-vdW-DF2, 0.28 eV (51%) in RPBE. Of 9 differences over 0.3 eV between those cases, r²SCAN+rVV10 had the right sign in 8, and was off by 0.39 eV (72%) on average. The references are all one laboratory's, from growth that may not have reached equilibrium, and no compound was checked. RPBE has no dispersion term, so can put a state that dispersion binds, as it does a large adsorbed molecule, far too high. The methods' agreement is therefore also counted without it. "], "members": [{"member": "Al", "r²SCAN+rVV10": 0.09, "HSE06-D3(BJ)": 0.09, "rev-vdW-DF2": 0.09, "RPBE": 0.08}, {"member": "As", "r²SCAN+rVV10": -0.17, "HSE06-D3(BJ)": -0.17, "rev-vdW-DF2": -0.15, "RPBE": -0.15}, {"member": "B", "r²SCAN+rVV10": 0.13, "HSE06-D3(BJ)": 0.12, "rev-vdW-DF2": 0.09, "RPBE": 0.03}, {"member": "Bi", "note": "Its own record lists a doubt.", "r²SCAN+rVV10": -0.28, "HSE06-D3(BJ)": -0.26, "rev-vdW-DF2": -0.22, "RPBE": -0.21}, {"member": "C", "r²SCAN+rVV10": -0.35, "HSE06-D3(BJ)": -0.4, "rev-vdW-DF2": -0.37, "RPBE": -0.41}, {"member": "Ga", "r²SCAN+rVV10": 0.15, "HSE06-D3(BJ)": 0.15, "rev-vdW-DF2": 0.13, "RPBE": 0.12}, {"member": "In", "r²SCAN+rVV10": -0.08, "HSE06-D3(BJ)": -0.06, "rev-vdW-DF2": -0.08, "RPBE": -0.09}, {"member": "N", "note": "Its own record lists a doubt. On a finer k-mesh, r²SCAN+rVV10 gives -0.73 eV. The program warned of one of its states in rev-vdW-DF2.", "r²SCAN+rVV10": -0.77, "HSE06-D3(BJ)": -0.96, "rev-vdW-DF2": -0.53, "RPBE": -0.57}, {"member": "P", "note": "On a finer k-mesh, r²SCAN+rVV10 gives -0.17 eV.", "r²SCAN+rVV10": -0.22, "HSE06-D3(BJ)": -0.24, "rev-vdW-DF2": -0.21, "RPBE": -0.23}, {"member": "Pb", "r²SCAN+rVV10": -0.18, "HSE06-D3(BJ)": -0.13, "rev-vdW-DF2": -0.17, "RPBE": -0.16}, {"member": "S", "note": "Its own record lists a doubt.", "r²SCAN+rVV10": -0.45, "HSE06-D3(BJ)": -0.66, "rev-vdW-DF2": -0.34, "RPBE": -0.38}, {"member": "Sb", "r²SCAN+rVV10": -0.17, "HSE06-D3(BJ)": -0.14, "rev-vdW-DF2": -0.14, "RPBE": -0.13}, {"member": "Se", "note": "Its own record lists a doubt.", "r²SCAN+rVV10": -0.33, "HSE06-D3(BJ)": -0.41, "rev-vdW-DF2": -0.26, "RPBE": -0.28}, {"member": "Si", "r²SCAN+rVV10": 0.0, "HSE06-D3(BJ)": 0.0, "rev-vdW-DF2": 0.0, "RPBE": -0.01}, {"member": "Sn", "r²SCAN+rVV10": -0.11, "HSE06-D3(BJ)": -0.09, "rev-vdW-DF2": -0.1, "RPBE": -0.08}, {"member": "Te", "note": "Its own record lists a doubt. The program warned of one of its states in HSE06-D3(BJ).", "r²SCAN+rVV10": -0.57, "HSE06-D3(BJ)": -0.61, "rev-vdW-DF2": -0.4, "RPBE": -0.44}], "agreement": {"margin": 0.03, "all methods but RPBE": {"on_each_member's_sign": {"agree": 15, "disagree": 0, "too_close_to_tell": 1}, "on_each_pair's_order": {"agree": 109, "disagree": 1, "too_close_to_tell": 10}}, "all methods": {"on_each_member's_sign": {"agree": 14, "disagree": 0, "too_close_to_tell": 2}, "on_each_pair's_order": {"agree": 109, "disagree": 2, "too_close_to_tell": 9}}, "HSE06-D3(BJ) against r²SCAN+rVV10": {"on_each_member's_sign": {"agree": 15, "disagree": 0, "too_close_to_tell": 1}, "on_each_pair's_order": {"agree": 111, "disagree": 1, "too_close_to_tell": 8}, "mean_difference": -0.0287, "mean_absolute_difference_as_percent_of_the_mean_size": 18.3, "mean_absolute_difference_in_changes_between_members_as_percent_of_their_mean_size": 26.0}, "rev-vdW-DF2 against r²SCAN+rVV10": {"on_each_member's_sign": {"agree": 15, "disagree": 0, "too_close_to_tell": 1}, "on_each_pair's_order": {"agree": 110, "disagree": 0, "too_close_to_tell": 10}, "mean_difference": 0.0406, "mean_absolute_difference_as_percent_of_the_mean_size": 20.0, "mean_absolute_difference_in_changes_between_members_as_percent_of_their_mean_size": 26.8}, "RPBE against r²SCAN+rVV10": {"on_each_member's_sign": {"agree": 14, "disagree": 0, "too_close_to_tell": 2}, "on_each_pair's_order": {"agree": 110, "disagree": 1, "too_close_to_tell": 9}, "mean_difference": 0.025, "mean_absolute_difference_as_percent_of_the_mean_size": 21.2, "mean_absolute_difference_in_changes_between_members_as_percent_of_their_mean_size": 27.6}}}, {"quantity": "the segregation energy from a deep layer to a bare top site, whose covering atom goes to the gas as half a molecule, in eV", "methods_and_checks": ["Plane-wave PAW DFT on slabs in the DFT code, with no zero-point terms. The structures were relaxed with r²SCAN+rVV10, and any other method is a single point on those. This sort of step missed our check against measurements. Against 6 measured segregation enthalpies on Si(001) and Ge(001), r²SCAN+rVV10 was off by 0.29 eV on average (53% of their mean size), and too low in 4. On the same structures the error was 0.30 eV (53%) in HSE06-D3(BJ), 0.26 eV (47%) in rev-vdW-DF2, 0.28 eV (51%) in RPBE. Of 9 differences over 0.3 eV between those cases, r²SCAN+rVV10 had the right sign in 8, and was off by 0.39 eV (72%) on average. The references are all one laboratory's, from growth that may not have reached equilibrium, and no compound was checked. RPBE has no dispersion term, so can put a state that dispersion binds, as it does a large adsorbed molecule, far too high. The methods' agreement is therefore also counted without it. "], "members": [{"member": "Al", "r²SCAN+rVV10": 0.31, "HSE06-D3(BJ)": 0.09, "rev-vdW-DF2": 0.43, "RPBE": 0.42}, {"member": "As", "r²SCAN+rVV10": -1.01, "HSE06-D3(BJ)": -1.09, "rev-vdW-DF2": -0.84, "RPBE": -0.97}, {"member": "B", "r²SCAN+rVV10": 0.75, "HSE06-D3(BJ)": 0.58, "rev-vdW-DF2": 0.88, "RPBE": 0.8}, {"member": "Bi", "note": "Its own record lists a doubt.", "r²SCAN+rVV10": -1.69, "HSE06-D3(BJ)": -1.71, "rev-vdW-DF2": -1.5, "RPBE": -1.64}, {"member": "Ga", "r²SCAN+rVV10": 0.26, "HSE06-D3(BJ)": 0.03, "rev-vdW-DF2": 0.34, "RPBE": 0.3}, {"member": "In", "r²SCAN+rVV10": -0.14, "HSE06-D3(BJ)": -0.33, "rev-vdW-DF2": -0.05, "RPBE": -0.11}, {"member": "N", "note": "Its own record lists a doubt. On a finer k-mesh, r²SCAN+rVV10 gives -1.16 eV.", "r²SCAN+rVV10": -1.2, "HSE06-D3(BJ)": -1.37, "rev-vdW-DF2": -1.0, "RPBE": -1.17}, {"member": "P", "note": "On a finer k-mesh, r²SCAN+rVV10 gives -0.87 eV.", "r²SCAN+rVV10": -0.84, "HSE06-D3(BJ)": -0.95, "rev-vdW-DF2": -0.66, "RPBE": -0.82}, {"member": "S", "note": "Its own record lists a doubt. The program warned of one of its states in HSE06-D3(BJ).", "r²SCAN+rVV10": -1.31, "HSE06-D3(BJ)": -1.39, "rev-vdW-DF2": -1.17, "RPBE": -1.28}, {"member": "Sb", "r²SCAN+rVV10": -1.32, "HSE06-D3(BJ)": -1.35, "rev-vdW-DF2": -1.14, "RPBE": -1.26}, {"member": "Se", "note": "Its own record lists a doubt. The program warned of one of its states in HSE06-D3(BJ).", "r²SCAN+rVV10": -1.29, "HSE06-D3(BJ)": -1.32, "rev-vdW-DF2": -1.2, "RPBE": -1.29}, {"member": "Te", "note": "Its own record lists a doubt. The program warned of one of its states in HSE06-D3(BJ).", "r²SCAN+rVV10": -1.81, "HSE06-D3(BJ)": -1.79, "rev-vdW-DF2": -1.65, "RPBE": -1.76}], "agreement": {"margin": 0.03, "all methods but RPBE": {"on_each_member's_sign": {"agree": 11, "disagree": 0, "too_close_to_tell": 1}, "on_each_pair's_order": {"agree": 60, "disagree": 1, "too_close_to_tell": 5}}, "all methods": {"on_each_member's_sign": {"agree": 11, "disagree": 0, "too_close_to_tell": 1}, "on_each_pair's_order": {"agree": 60, "disagree": 1, "too_close_to_tell": 5}}, "HSE06-D3(BJ) against r²SCAN+rVV10": {"on_each_member's_sign": {"agree": 11, "disagree": 0, "too_close_to_tell": 1}, "on_each_pair's_order": {"agree": 60, "disagree": 1, "too_close_to_tell": 5}, "mean_difference": -0.109, "mean_absolute_difference_as_percent_of_the_mean_size": 11.3, "mean_absolute_difference_in_changes_between_members_as_percent_of_their_mean_size": 10.3}, "rev-vdW-DF2 against r²SCAN+rVV10": {"on_each_member's_sign": {"agree": 12, "disagree": 0}, "on_each_pair's_order": {"agree": 63, "disagree": 0, "too_close_to_tell": 3}, "mean_difference": 0.144, "mean_absolute_difference_as_percent_of_the_mean_size": 14.5, "mean_absolute_difference_in_changes_between_members_as_percent_of_their_mean_size": 5.1}, "RPBE against r²SCAN+rVV10": {"on_each_member's_sign": {"agree": 12, "disagree": 0}, "on_each_pair's_order": {"agree": 63, "disagree": 0, "too_close_to_tell": 3}, "mean_difference": 0.0425, "mean_absolute_difference_as_percent_of_the_mean_size": 4.3, "mean_absolute_difference_in_changes_between_members_as_percent_of_their_mean_size": 2.9}}}]}